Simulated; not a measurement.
{"formula": "ScWN3", "space_group": "P2_1/m", "property": "point defect", "of": {"defect": "interstitial Sc"}, "method": {"name": "HSE06 supercell at one k-point, with the atoms held where r²SCAN left them after a search in PBEsol, and corrected for its size", "program": "VASP 6.6.1, with our DFT code for the band gap and the permittivities, and pydefect 0.10.1 for the correction"}, "notes": ["Charges from +3 to +1 were calculated, in a supercell of 80 atoms whose images lie 10.6 Å apart. There, at one mean-value k-point, away from Γ, VASP relaxed eight defect structures with PBEsol, and then, with r²SCAN, the best at each charge that the defect held. A relaxation stops, often at its first step in the second functional, once it is predicted to gain under 4 meV more in the first or 8 meV in the second, and that gain is counted. One that runs out of steps may have up to 50 meV left. The size correction (after Kumagai and Oba) uses a static permittivity of 14 to 24 by axis.", "Where Sc has a partly filled d or f shell, its levels are less sure, since its structures and spins come from semilocal functionals, and a hybrid too can misplace such a shell.", "Each charge's spin was chosen at a k-point that splits degenerate levels, and in PBEsol unless another came close there, so a higher one may be the true one. Only its likeliest places were calculated, so a lower one may have been missed. Only the nearest neighbours are listed, so longer bonds may be left out.", "The remaining notes are on the crystal's structure and ground state.", "The gap in r²SCAN is typically 20 to 30% too narrow, by our tests."], "caution": "Some of these results are doubtful; see the notes after them.", "structure": {"cell": {"a": 5.319, "b": 3.466, "c": 7.907, "beta": 107.91}, "sites": [["Sc", "2e", 0.0291, 0.25, 0.3276], ["W", "2e", 0.4823, 0.25, 0.8165], ["N", "2e", 0.2062, 0.25, 0.606], ["N", "2e", 0.6291, 0.25, 0.1129], ["N", "2e", 0.783, 0.25, 0.759]], "relaxed_in": "r²SCAN", "starting_structure": "a calculated one from the Open Quantum Materials Database"}, "values": {"host_band_gap_eV": 2.58, "stable_charges": [3, 2, 1, 0], "further_charges_may_be_stable": true, "transition_levels": [{"charges": "+3/+2", "above_valence_band_eV": 1.74, "below_conduction_band_eV": 0.85}, {"charges": "+2/+1", "above_valence_band_eV": 2.03, "below_conduction_band_eV": 0.56}, {"charges": "+1/0", "above_valence_band_eV": null, "below_conduction_band_eV": null}]}, "ground_state": {"method": "r²SCAN", "program": "our DFT code", "energy_above_hull_meV_per_atom": 4, "magnetic_order": "none"}, "notes_on_the_results": {"notes": ["VASP then ran HSE06 on three of the defect's structures and on the perfect cell, with the atoms held. Those are the states that were stable in r²SCAN or might become so, with any other spin that lay lowest in PBEsol but that neither of the two could hold, and the hybrid hasn't tested any other charge. The valence-band top is the perfect cell's highest level, moved by r²SCAN's step from its k-point to the true top, and the gap of 2.6 eV is HSE06's by our DFT code. These values leave out spin–orbit coupling, which hardly changes the ground state's gap.", "As the Fermi level rises through the gap, the defect's charge goes from +3 to +2, then +1, then 0. (+3/+2) lies 1.74 eV above the valence-band top and 0.85 eV below the conduction-band bottom. (+2/+1) lies 2.03 eV above the valence-band top and 0.56 eV below the conduction-band bottom. (+1/0) isn't settled: at a charge of 0, its electron might trap itself in so polar a crystal, and no distortion that would trap it was calculated. It isn't known whether the defect can turn negative.", "Counting from the valence-band top, the study from r²SCAN's energies, in the same gap, has (+3/+2) at 1.67 eV; (+2/+1) at 1.92 eV; (+1/0) not settled. Not all of that study's levels are settled.", "At a charge of +3, it has 6 N at 2.13 to 2.49 Å. At a charge of +2, with one unpaired electron and 61% of the atoms' spin on one Sc and three W, it has 6 N at 2.14 to 2.47 Å. At a charge of +1, it has 6 N at 2.15 to 2.46 Å.", "HSE06 often makes so wide a gap too narrow, by a few tenths of an eV or, in the widest, by over 2 eV, so levels may lie further from one edge or both than is given, and one just inside the true gap may be missed."], "on_the_method": {"known_error": "This sort of defect wasn't checked systematically, but donors' levels deeper than 0.1 eV were 0.3 eV from measured ones on average, and anion vacancies' 0.5 eV."}}, "run_times": {"this_property": ["Our DFT code, r²SCAN single point (10 atoms, 72 k-points): 7 s on 4 vCPUs (AMD EPYC).", "Our DFT code, HSE06 single point with band energies (10 atoms, 72 k-points, bands at 4 k-points): 72 s on 16 vCPUs (AMD EPYC).", "Our DFT code, r²SCAN single point with band energies (10 atoms, 150 k-points, bands at 4 k-points): 8 s on 4 vCPUs (AMD EPYC).", "Our DFT code, r²SCAN DFPT Γ-point phonons, permittivity and Born charges with their ground state (10 atoms, 120 k-points, further k-points of its own for the field's response): 31 s on 16 vCPUs (AMD EPYC).", "pydefect, finite-size charge corrections, 14 runs: 2 to 3 s each on 4 vCPUs, summing to 34 s.", "Its runs, timed or not, include those on the perfect crystal, and the semilocal search for the defect's structures."]}}